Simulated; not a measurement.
{"material": "amorphous HfO₂ on InP", "family": "amorphous oxides melted in DFT on cubic channels", "design": {"channel": "InP", "host": "Hf", "guest": null, "share": 0.1, "nitrogen": 0}, "what": "band alignment of amorphous HfO₂ and InP(001), as the mean of 4 stacks", "method": "A stack is periodic, with two abrupt interfaces on InP(001), and has no native oxide, interlayer, hydrogen or fixed charge. Both of the channel's faces end in In. The insulator has just enough extra anions to take the electrons of the faces' cut bonds. The insulator was first melted and quenched between the faces by the learned potential PET-MAD. It was melted again by Langevin dynamics in r²SCAN (420 eV, Γ point, steps of 3 fs, every mass set to 25 u), for 3.6 ps at 4500 K, and cooled over 8.1 ps. The channel was held as the potential had left it, and its outer three planes were freed below 1100 K. Then r²SCAN relaxed it for up to about eight steps at one k-point, with the channel's inner planes held, and lined up the two sides by the potentials at their atoms. The insulator's edges are medians over 6 cells of the glass alone, which PET-MAD quenched and r²SCAN relaxed. They are from PBE0 with 1/ε∞ of exact exchange, in one snapshot of PET-MAD's zero-point and 300 K vibrations. The channel's edges are HSE06's at r²SCAN's lattice, with the valence edge raised as spin–orbit coupling raises r²SCAN's. The code is our DFT code, but for the channel's lattice and spin–orbit shift and the glass's ε∞, which are VASP's. The optical permittivity is from r²SCAN in VASP.", "check_against_measurements": {"summary": "This method failed its check, on eight pairs whose measured values were already known, all by internal photoemission in one group. The insulator's conduction edge over the channel's valence edge was 0.46 eV off about its mean miss (root mean square), where 0.35 was asked. The same stacks gave about 0.6 without the DFT melt, and one value for every pair would give 0.22. The edge lay 0.4 eV too low on silicon, on average, with ZrO₂'s 0.9 eV too low, and 0.4 eV too high on Ge and GaAs. Barriers for holes weren't scored. The channel's gap, which the barrier for electrons subtracts, is unchecked, as are the density, the permittivity and the bonds.", "properties": {}}, "caveats": ["The channel's faces keep much of the shape that the potential gave them. In trials, about three quarters of silicon's bonds to the insulator outlasted the DFT melt, and a third of Ge's and GaAs's. A silica-rich glass may melt only in part, as half or more of a silica layer's bonds outlasted it too.", "A stack has a gap if r²SCAN gives it over 0.3 eV at its one k-point. The others are averaged in, and the mean is unsound if they are the majority.", "By our own rule, a cell is partly crystallised if its cations' strongest Bragg peak is over half a perfect crystal's. Glassy ones have 0.15 to 0.4 of it, and some lie between.", "The hybrid's gaps of these glasses can miss those of real films by about 2 eV either way. Silica's is 9.9 eV against a measured 8.9 (Afanas'ev and Stesmans, 2000)."], "percent_of_stacks_with_a_gap": 100.0, "channel_gap_ev": 1.329, "values": {"electron_barrier_ev": 2.602, "hole_barrier_ev": 2.302, "insulator_gap_ev": 6.233, "density_g_cm3": 8.912, "optical_permittivity": 4.128}, "standard_errors_of_sampling": {"electron_barrier_ev": 0.065, "hole_barrier_ev": 0.094, "insulator_gap_ev": 0.142, "density_g_cm3": 0.178, "optical_permittivity": 0.071}, "standard_deviation_between_stacks_ev": 0.06, "with_the_glass_edges_from": {"r2scan": {"electron_barrier_ev": 1.947, "hole_barrier_ev": 1.376}, "hse06": {"electron_barrier_ev": 2.352, "hole_barrier_ev": 2.081}, "dielectric_dependent_pbe0_at_rest": {"electron_barrier_ev": 2.707, "hole_barrier_ev": 2.39}}, "partly_crystallised_but_counted_with_the_rest": {"stacks": "0 of 4", "cells_of_the_glass": "0 of 6"}, "without_the_dft_melt": {"electron_barrier_ev": 2.716, "hole_barrier_ev": 2.188}, "definitions": "The barrier for holes is the channel's valence edge less the insulator's, and that for electrons is the insulator's conduction edge less the channel's. By our own rule, the glass's valence edge passes over one filled level for every 20 anions, which in oxides usually puts it 0.2 to 0.7 eV under the highest, and with nitrogen can put it further. Its conduction edge passes over up to as many empty levels that are spread over fewer than ten atoms.", "run_times": ["r²SCAN and HSE06 on the channel's crystal in our DFT code (8 atoms): 28 s on 16 vCPUs (AMD EPYC).", "melt, quench and vibrations of the glass with PET-MAD, 6 runs (99 atoms): 858 to 1,550 s each on 4 vCPUs (AMD EPYC, Intel Xeon).", "r²SCAN relaxation of the glass in our DFT code, 6 runs (99 atoms): 121 to 575 s each on 16 vCPUs (AMD EPYC, Intel Xeon).", "levels of the glass in our DFT code, once with HSE06 and twice with dielectric-dependent PBE0, 6 runs (99 atoms): 457 to 883 s each on 16 vCPUs (AMD EPYC, Intel Xeon).", "melt and quench of the insulator on the channel with PET-MAD, 4 runs (238 atoms): 680 to 1,491 s each on 16 vCPUs (AMD EPYC, Intel Xeon).", "r²SCAN dynamics of the stack in our DFT code, 156 runs (238 atoms): 1,011 to 8,502 s each on 16 vCPUs (AMD EPYC, Intel Xeon).", "r²SCAN relaxation of the stack in our DFT code, 8 runs (238 atoms): 224 to 556 s each on 16 vCPUs (AMD EPYC, Intel Xeon)."]}